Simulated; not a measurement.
{"material": "amorphous Zr₀.₈Y₀.₂O₁.₉ on Ge", "family": "amorphous insulators on silicon, germanium and other cubic channels", "design": {"channel": "Ge", "host": "Zr", "guest": "Y", "share": 0.2, "nitrogen": 0}, "what": "one periodic stack of amorphous Zr₀.₈Y₀.₂O₁.₉ and Ge(001), with two interfaces", "formula": "Y8Zr32Ge88O92", "method": "A stack is periodic, with two abrupt interfaces on Ge(001), and has no native oxide, interlayer, hydrogen or fixed charge. The insulator has just enough extra anions to take the electrons of the faces' cut bonds. The insulator was melted and quenched between the faces by the learned potential PET-MAD, with every mass set to 25 u, under restraints that keep the channel whole, its back bonds free of anions, the anions apart and the film unpolarised. Then r²SCAN relaxed it for up to about eight steps at one k-point, with the channel's inner planes held, and lined up the two sides by the potentials at their atoms. The insulator's edges are medians over 6 cells of the glass alone, which PET-MAD quenched and r²SCAN relaxed. They are from PBE0 with 1/ε∞ of exact exchange, in one snapshot of PET-MAD's zero-point and 300 K vibrations. The channel's edges are HSE06's at r²SCAN's lattice, with the valence edge raised as spin–orbit coupling raises r²SCAN's. The code is our DFT code, but for the channel's lattice and spin–orbit shift and the glass's ε∞, which are VASP's.", "check_against_measurements": {"summary": "This method failed its check, against internal photoemission from one group on 12 channels and photoemission from seven groups on silicon. Between channels, a change in the insulator's conduction edge over the channel's valence edge was 0.68 eV off (root mean square), where 0.5 was allowed and predicting no change gives 0.70. A change of insulator was 0.69 eV off for electrons, against 0.64, and 0.87 for holes, against 0.92. Without silica, both were about twice as far off as predicting no change. Against internal photoemission, the conduction edges of insulators other than silica lay 0.5 eV too low on silicon, on average, and 0.5 eV too high on germanium. Barriers for holes were 0.7 eV too high on average, and Al₂O₃'s and HfO₂'s on silicon 0.9 to 2.3 eV too high. Nine of the alloy channels weren't compared, SiGe among them. The channel's gap, which the barrier for electrons subtracts, is unchecked, as are the density, the permittivity and the bonds.", "properties": {}}, "caveats": ["The potential feels no long-range field, and it sets where the ions near the interface end up, and so the interface's dipole. Melting eight pairs again in r²SCAN moved their mean barriers by up to 0.7 eV, and the standard errors leave that out.", "A stack has a gap if r²SCAN gives it over 0.3 eV at its one k-point. The others are averaged in, and the mean is unsound if they are the majority.", "By our own rule, a cell is partly crystallised if its cations' strongest Bragg peak is over half a perfect crystal's. Glassy ones have 0.15 to 0.4 of it, and some lie between.", "The hybrid's gaps of these glasses can miss those of real films by about 2 eV either way. Silica's is 9.9 eV against a measured 8.9 (Afanas'ev and Stesmans, 2000)."], "this_stack": {"electron_barrier_ev": 1.978, "hole_barrier_ev": 2.996, "r2scan_gap_at_one_k_point_ev": 0.74}, "mean_of_all_stacks": {"electron_barrier_ev": 2.213, "hole_barrier_ev": 2.762, "percent_with_a_gap": 100.0}, "partly_crystallised": false, "strongest_bragg_peak_of_the_cations": 0.236, "mean_atom_of_the_channel_faces": {"bonds_to_insulator_anions": 2.188, "bonds_to_insulator_cations": 0.062, "bonds_along_the_face": 0.0, "share_with_under_four_bonds": 0.062}, "largest_force_left_ev_angstrom": 0.44, "quench_ps": 13.8, "structure_from_learned_potential": {"lattice_angstrom": [[11.361, 0.0, 0.0], [0.0, 11.361, 0.0], [0.0, 0.0, 30.055]], "sites_fractional": [["Ge", 0.9827, 0.9514, 0.4673], ["Ge", 0.2112, 0.1725, 0.4926], ["Ge", 0.0264, 0.5345, 0.4752], ["Ge", 0.2575, 0.724, 0.4678], ["Ge", 0.5214, 0.0185, 0.4667], ["Ge", 0.7539, 0.2334, 0.4705], ["Ge", 0.5345, 0.4926, 0.4878], ["Ge", 0.8125, 0.8172, 0.4927], ["Ge", 0.1402, 0.3697, 0.4328], ["Ge", 0.3596, 0.1287, 0.4292], ["Ge", 0.1352, 0.8631, 0.4214], ["Ge", 0.3936, 0.6026, 0.4224], ["Ge", 0.6352, 0.3795, 0.4273], ["Ge", 0.8894, 0.1173, 0.424], ["Ge", 0.641, 0.8607, 0.4295], ["Ge", 0.8702, 0.6436, 0.4311], ["Ge", 0.0075, 0.258, 0.3804], ["Ge", 0.2514, 0.0011, 0.3778], ["Ge", 0.998, 0.7466, 0.3772], ["Ge", 0.2473, 0.4955, 0.3784], ["Ge", 0.4969, 0.2548, 0.3817], ["Ge", 0.7499, 0.998, 0.3791], ["Ge", 0.5033, 0.7512, 0.3794], ["Ge", 0.7565, 0.5077, 0.3805], ["Ge", 0.125, 0.125, 0.3308], ["Ge", 0.375, 0.375, 0.3308], ["Ge", 0.125, 0.625, 0.3308], ["Ge", 0.375, 0.875, 0.3308], ["Ge", 0.625, 0.125, 0.3308], ["Ge", 0.875, 0.375, 0.3308], ["Ge", 0.625, 0.625, 0.3308], ["Ge", 0.875, 0.875, 0.3308], ["Ge", 0.0, 0.0, 0.2835], ["Ge", 0.25, 0.25, 0.2835], ["Ge", 0.0, 0.5, 0.2835], ["Ge", 0.25, 0.75, 0.2835], ["Ge", 0.5, 0.0, 0.2835], ["Ge", 0.75, 0.25, 0.2835], ["Ge", 0.5, 0.5, 0.2835], ["Ge", 0.75, 0.75, 0.2835], ["Ge", 0.125, 0.375, 0.2363], ["Ge", 0.375, 0.125, 0.2363], ["Ge", 0.125, 0.875, 0.2363], ["Ge", 0.375, 0.625, 0.2363], ["Ge", 0.625, 0.375, 0.2363], ["Ge", 0.875, 0.125, 0.2363], ["Ge", 0.625, 0.875, 0.2363], ["Ge", 0.875, 0.625, 0.2363], ["Ge", 0.0, 0.25, 0.189], ["Ge", 0.25, 0.0, 0.189], ["Ge", 0.0, 0.75, 0.189], ["Ge", 0.25, 0.5, 0.189], ["Ge", 0.5, 0.25, 0.189], ["Ge", 0.75, 0.0, 0.189], ["Ge", 0.5, 0.75, 0.189], ["Ge", 0.75, 0.5, 0.189], ["Ge", 0.125, 0.125, 0.1418], ["Ge", 0.375, 0.375, 0.1418], ["Ge", 0.125, 0.625, 0.1418], ["Ge", 0.375, 0.875, 0.1418], ["Ge", 0.625, 0.125, 0.1418], ["Ge", 0.875, 0.375, 0.1418], ["Ge", 0.625, 0.625, 0.1418], ["Ge", 0.875, 0.875, 0.1418], ["Ge", 0.9954, 0.0057, 0.0923], ["Ge", 0.2445, 0.2566, 0.0925], ["Ge", 0.9987, 0.5007, 0.0955], ["Ge", 0.2476, 0.7503, 0.0941], ["Ge", 0.4978, 0.0044, 0.0964], ["Ge", 0.7523, 0.2536, 0.0927], ["Ge", 0.4969, 0.505, 0.0928], ["Ge", 0.7486, 0.7531, 0.0924], ["Ge", 0.1151, 0.3811, 0.044], ["Ge", 0.3776, 0.132, 0.0497], ["Ge", 0.1265, 0.882, 0.0484], ["Ge", 0.3694, 0.6277, 0.0442], ["Ge", 0.6337, 0.3916, 0.0472], ["Ge", 0.8749, 0.1304, 0.0417], ["Ge", 0.6198, 0.885, 0.048], ["Ge", 0.8834, 0.6289, 0.0481], ["Ge", 0.9764, 0.2775, 0.9917], ["Ge", 0.2684, 0.9927, 0.004], ["Ge", 0.0188, 0.7442, 0.001], ["Ge", 0.2195, 0.526, 0.9962], ["Ge", 0.5211, 0.2466, 0.0062], ["Ge", 0.7224, 0.0241, 0.9984], ["Ge", 0.4724, 0.7834, 0.0025], ["Ge", 0.7747, 0.502, 0.9972], ["O", 0.3708, 0.8884, 0.9772], ["O", 0.2185, 0.4618, 0.9429], ["O", 0.8628, 0.0576, 0.5767], ["O", 0.7508, 0.3761, 0.8826], ["O", 0.6391, 0.1226, 0.4802], ["O", 0.7283, 0.891, 0.5363], ["O", 0.7995, 0.7284, 0.7457], ["Zr", 0.3516, 0.4066, 0.5564], ["Zr", 0.2645, 0.0322, 0.7666], ["O", 0.1432, 0.481, 0.7726], ["Zr", 0.5242, 0.9859, 0.82], ["O", 0.17, 0.8573, 0.8785], ["Y", 0.3573, 0.1915, 0.6576], ["O", 0.4324, 0.9461, 0.7634], ["O", 0.0173, 0.7176, 0.7835], ["O", 0.3853, 0.5449, 0.5111], ["Y", 0.1749, 0.6679, 0.7426], ["O", 0.5331, 0.3829, 0.5312], ["O", 0.6191, 0.1375, 0.9807], ["Zr", 0.0388, 0.1704, 0.6675], ["Zr", 0.771, 0.793, 0.8074], ["Y", 0.6738, 0.0801, 0.5543], ["Zr", 0.5886, 0.408, 0.6057], ["Zr", 0.4761, 0.6782, 0.5499], ["O", 0.3504, 0.063, 0.8262], ["O", 0.1677, 0.3032, 0.6606], ["O", 0.8919, 0.7373, 0.5397], ["O", 0.5183, 0.0828, 0.6765], ["O", 0.2233, 0.8271, 0.5895], ["O", 0.8262, 0.8383, 0.668], ["O", 0.4846, 0.8246, 0.5891], ["O", 0.907, 0.8346, 0.8607], ["O", 0.7558, 0.1563, 0.9043], ["O", 0.6235, 0.4804, 0.6644], ["Zr", 0.5015, 0.9166, 0.6495], ["Zr", 0.109, 0.4703, 0.6322], ["Y", 0.7029, 0.668, 0.6842], ["Zr", 0.1687, 0.3378, 0.8979], ["Zr", 0.1999, 0.3566, 0.7312], ["O", 0.1979, 0.861, 0.7707], ["O", 0.9399, 0.0868, 0.8628], ["O", 0.346, 0.7856, 0.5128], ["O", 0.6728, 0.9833, 0.6232], ["O", 0.6668, 0.4134, 0.7757], ["O", 0.0525, 0.9177, 0.5202], ["Zr", 0.8531, 0.2858, 0.5925], ["Zr", 0.0677, 0.8723, 0.8184], ["O", 0.9502, 0.4944, 0.5233], ["Zr", 0.6843, 0.2301, 0.7702], ["O", 0.1089, 0.0424, 0.8027], ["O", 0.1671, 0.5242, 0.6896], ["O", 0.0816, 0.7759, 0.6925], ["O", 0.9452, 0.7821, 0.9524], ["Zr", 0.3583, 0.5548, 0.827], ["Zr", 0.6911, 0.1354, 0.6707], ["Y", 0.3126, 0.016, 0.8968], ["O", 0.806, 0.6046, 0.8362], ["O", 0.0503, 0.2474, 0.7312], ["O", 0.905, 0.9189, 0.7816], ["O", 0.9956, 0.8811, 0.6018], ["O", 0.8571, 0.3757, 0.9811], ["O", 0.3751, 0.3563, 0.7017], ["O", 0.3538, 0.6569, 0.8922], ["O", 0.2261, 0.493, 0.5869], ["Zr", 0.8099, 0.9852, 0.8862], ["O", 0.0301, 0.6305, 0.6016], ["Zr", 0.5256, 0.7365, 0.8915], ["O", 0.427, 0.4274, 0.7854], ["O", 0.4309, 0.3099, 0.6059], ["O", 0.5936, 0.8133, 0.7952], ["Zr", 0.5242, 0.4349, 0.7249], ["O", 0.5532, 0.6112, 0.7299], ["Zr", 0.0779, 0.7623, 0.561], ["O", 0.7633, 0.9519, 0.9501], ["Zr", 0.6657, 0.4748, 0.8376], ["Zr", 0.3465, 0.9373, 0.5584], ["Zr", 0.1806, 0.6902, 0.8993], ["O", 0.7655, 0.1069, 0.7332], ["O", 0.7009, 0.7749, 0.8813], ["O", 0.3655, 0.8298, 0.6869], ["O", 0.2413, 0.0623, 0.5354], ["O", 0.2622, 0.2971, 0.5203], ["O", 0.1266, 0.0636, 0.6239], ["Zr", 0.8677, 0.5702, 0.5772], ["Zr", 0.8888, 0.2558, 0.8747], ["O", 0.4921, 0.0062, 0.5253], ["O", 0.0579, 0.1495, 0.4997], ["O", 0.9994, 0.0156, 0.7046], ["O", 0.7071, 0.9801, 0.8329], ["O", 0.5933, 0.8186, 0.6927], ["O", 0.8346, 0.2475, 0.8082], ["Zr", 0.5976, 0.2437, 0.9073], ["O", 0.5395, 0.7204, 0.9564], ["O", 0.4924, 0.315, 0.9552], ["O", 0.8638, 0.2046, 0.6561], ["O", 0.0118, 0.6137, 0.8911], ["O", 0.7652, 0.5821, 0.9473], ["O", 0.5418, 0.1636, 0.7971], ["O", 0.2651, 0.2024, 0.8831], ["O", 0.4772, 0.5503, 0.5927], ["O", 0.5354, 0.3474, 0.8578], ["Zr", 0.3845, 0.2547, 0.8291], ["O", 0.1861, 0.6266, 0.8378], ["O", 0.2163, 0.0626, 0.9575], ["O", 0.7886, 0.2381, 0.5277], ["O", 0.6053, 0.624, 0.5097], ["O", 0.672, 0.2314, 0.6102], ["O", 0.0203, 0.2354, 0.5908], ["O", 0.7583, 0.6862, 0.6101], ["Y", 0.0109, 0.5439, 0.822], ["O", 0.6212, 0.2758, 0.7086], ["Zr", 0.9366, 0.8451, 0.718], ["Zr", 0.8184, 0.8631, 0.6009], ["Y", 0.9494, 0.1137, 0.7722], ["O", 0.4567, 0.8874, 0.8727], ["O", 0.0195, 0.2606, 0.935], ["Zr", 0.0388, 0.0651, 0.5652], ["O", 0.3628, 0.0114, 0.6188], ["O", 0.1309, 0.6566, 0.4989], ["O", 0.3533, 0.6658, 0.7731], ["O", 0.7458, 0.4384, 0.5767], ["O", 0.2465, 0.0745, 0.7016], ["O", 0.498, 0.1188, 0.8842], ["O", 0.5371, 0.595, 0.8478], ["O", 0.2762, 0.2326, 0.775], ["Y", 0.1944, 0.9085, 0.6595], ["Zr", 0.8535, 0.6893, 0.9055], ["O", 0.1438, 0.6611, 0.9756], ["Zr", 0.472, 0.7742, 0.742], ["O", 0.2876, 0.4061, 0.8537], ["O", 0.9306, 0.4376, 0.6222], ["O", 0.0294, 0.3653, 0.8565]]}, "structure_after_r2scan": {"lattice_angstrom": [[11.361, 0.0, 0.0], [0.0, 11.361, 0.0], [0.0, 0.0, 30.055]], "sites_fractional": [["Ge", 0.0216, 0.005, 0.4587], ["Ge", 0.244, 0.1407, 0.4924], ["Ge", 0.0161, 0.5386, 0.4745], ["Ge", 0.2625, 0.7111, 0.4687], ["Ge", 0.5373, 0.9879, 0.4674], ["Ge", 0.7515, 0.2156, 0.4713], ["Ge", 0.5388, 0.4774, 0.4886], ["Ge", 0.8488, 0.8251, 0.5032], ["Ge", 0.1344, 0.3756, 0.4322], ["Ge", 0.3795, 0.1073, 0.4274], ["Ge", 0.1471, 0.8621, 0.4233], ["Ge", 0.3994, 0.5897, 0.4235], ["Ge", 0.6409, 0.3705, 0.4291], ["Ge", 0.8771, 0.1155, 0.4182], ["Ge", 0.653, 0.8297, 0.4255], ["Ge", 0.8544, 0.6543, 0.4284], ["Ge", 0.006, 0.2587, 0.3795], ["Ge", 0.254, 0.9978, 0.376], ["Ge", 0.9993, 0.7493, 0.3786], ["Ge", 0.2461, 0.4961, 0.378], ["Ge", 0.5007, 0.253, 0.3819], ["Ge", 0.7407, 0.988, 0.3773], ["Ge", 0.4959, 0.746, 0.3783], ["Ge", 0.7563, 0.5042, 0.3796], ["Ge", 0.125, 0.125, 0.3308], ["Ge", 0.375, 0.375, 0.3308], ["Ge", 0.125, 0.625, 0.3308], ["Ge", 0.375, 0.875, 0.3308], ["Ge", 0.625, 0.125, 0.3308], ["Ge", 0.875, 0.375, 0.3308], ["Ge", 0.625, 0.625, 0.3308], ["Ge", 0.875, 0.875, 0.3308], ["Ge", 0.0, 0.0, 0.2835], ["Ge", 0.25, 0.25, 0.2835], ["Ge", 0.0, 0.5, 0.2835], ["Ge", 0.25, 0.75, 0.2835], ["Ge", 0.5, 0.0, 0.2835], ["Ge", 0.75, 0.25, 0.2835], ["Ge", 0.5, 0.5, 0.2835], ["Ge", 0.75, 0.75, 0.2835], ["Ge", 0.125, 0.375, 0.2363], ["Ge", 0.375, 0.125, 0.2363], ["Ge", 0.125, 0.875, 0.2363], ["Ge", 0.375, 0.625, 0.2363], ["Ge", 0.625, 0.375, 0.2363], ["Ge", 0.875, 0.125, 0.2363], ["Ge", 0.625, 0.875, 0.2363], ["Ge", 0.875, 0.625, 0.2363], ["Ge", 0.0, 0.25, 0.189], ["Ge", 0.25, 0.0, 0.189], ["Ge", 0.0, 0.75, 0.189], ["Ge", 0.25, 0.5, 0.189], ["Ge", 0.5, 0.25, 0.189], ["Ge", 0.75, 0.0, 0.189], ["Ge", 0.5, 0.75, 0.189], ["Ge", 0.75, 0.5, 0.189], ["Ge", 0.125, 0.125, 0.1418], ["Ge", 0.375, 0.375, 0.1418], ["Ge", 0.125, 0.625, 0.1418], ["Ge", 0.375, 0.875, 0.1418], ["Ge", 0.625, 0.125, 0.1418], ["Ge", 0.875, 0.375, 0.1418], ["Ge", 0.625, 0.625, 0.1418], ["Ge", 0.875, 0.875, 0.1418], ["Ge", 0.998, 0.002, 0.0933], ["Ge", 0.2482, 0.2523, 0.0933], ["Ge", 0.0007, 0.4978, 0.0958], ["Ge", 0.2487, 0.7469, 0.0946], ["Ge", 0.4995, 0.0021, 0.0967], ["Ge", 0.7539, 0.251, 0.0931], ["Ge", 0.4989, 0.5022, 0.0933], ["Ge", 0.7498, 0.7507, 0.0934], ["Ge", 0.1183, 0.3747, 0.0449], ["Ge", 0.3765, 0.1248, 0.0489], ["Ge", 0.1254, 0.8753, 0.0484], ["Ge", 0.3703, 0.6232, 0.0446], ["Ge", 0.6316, 0.3841, 0.047], ["Ge", 0.8752, 0.1236, 0.0427], ["Ge", 0.62, 0.8797, 0.0487], ["Ge", 0.881, 0.6233, 0.0486], ["Ge", 0.9791, 0.2694, 0.9949], ["Ge", 0.2672, 0.9839, 0.0042], ["Ge", 0.0191, 0.7347, 0.0023], ["Ge", 0.2218, 0.5169, 0.9975], ["Ge", 0.5213, 0.2372, 0.0063], ["Ge", 0.7242, 0.0154, 0.9997], ["Ge", 0.4738, 0.7776, 0.0036], ["Ge", 0.7754, 0.4912, 0.9987], ["O", 0.3727, 0.8815, 0.9775], ["O", 0.2215, 0.459, 0.9425], ["O", 0.8695, 0.0567, 0.5842], ["O", 0.7569, 0.357, 0.8862], ["O", 0.6464, 0.097, 0.4821], ["O", 0.7446, 0.8802, 0.544], ["O", 0.8047, 0.7039, 0.7493], ["Zr", 0.3618, 0.3823, 0.5578], ["Zr", 0.2701, 0.0096, 0.7696], ["O", 0.1492, 0.4587, 0.7745], ["Zr", 0.5303, 0.9665, 0.8223], ["O", 0.1781, 0.8313, 0.8816], ["Y", 0.3655, 0.1696, 0.6601], ["O", 0.4378, 0.9272, 0.7651], ["O", 0.0251, 0.6938, 0.783], ["O", 0.3885, 0.5237, 0.5136], ["Y", 0.1854, 0.6428, 0.7437], ["O", 0.5412, 0.3659, 0.5326], ["O", 0.6225, 0.1294, 0.981], ["Zr", 0.0475, 0.1379, 0.679], ["Zr", 0.776, 0.7723, 0.8107], ["Y", 0.6802, 0.0614, 0.5577], ["Zr", 0.5976, 0.3843, 0.6072], ["Zr", 0.4789, 0.654, 0.553], ["O", 0.3563, 0.0401, 0.8288], ["O", 0.1709, 0.2747, 0.6651], ["O", 0.9065, 0.7195, 0.5471], ["O", 0.5287, 0.063, 0.6775], ["O", 0.2323, 0.8029, 0.5924], ["O", 0.843, 0.8116, 0.6721], ["O", 0.4909, 0.8048, 0.591], ["O", 0.9137, 0.8136, 0.8632], ["O", 0.7636, 0.1367, 0.9074], ["O", 0.6314, 0.4571, 0.666], ["Zr", 0.5112, 0.8969, 0.6516], ["Zr", 0.1201, 0.4385, 0.6352], ["Y", 0.7102, 0.6443, 0.6877], ["Zr", 0.1776, 0.3195, 0.9008], ["Zr", 0.2103, 0.3325, 0.7352], ["O", 0.2065, 0.8372, 0.7731], ["O", 0.9441, 0.0702, 0.8641], ["O", 0.3502, 0.7651, 0.5154], ["O", 0.6848, 0.9609, 0.6275], ["O", 0.6718, 0.3945, 0.7775], ["O", 0.9808, 0.9344, 0.5115], ["Zr", 0.8659, 0.2589, 0.5929], ["Zr", 0.0793, 0.8438, 0.8217], ["O", 0.954, 0.4888, 0.5241], ["Zr", 0.6924, 0.2107, 0.7733], ["O", 0.1174, 0.0141, 0.8082], ["O", 0.1795, 0.4979, 0.6918], ["O", 0.0934, 0.7528, 0.6939], ["O", 0.9456, 0.7669, 0.953], ["Zr", 0.3665, 0.534, 0.829], ["Zr", 0.7034, 0.1169, 0.6737], ["Y", 0.3161, 0.9931, 0.899], ["O", 0.814, 0.5839, 0.8381], ["O", 0.0605, 0.2207, 0.7397], ["O", 0.9118, 0.8936, 0.7858], ["O", 0.0067, 0.8658, 0.5983], ["O", 0.8638, 0.3696, 0.982], ["O", 0.3836, 0.3306, 0.7038], ["O", 0.3623, 0.6368, 0.8934], ["O", 0.2318, 0.4635, 0.5882], ["Zr", 0.8169, 0.9649, 0.8893], ["O", 0.0418, 0.6045, 0.6075], ["Zr", 0.5321, 0.7164, 0.8937], ["O", 0.4297, 0.4064, 0.7864], ["O", 0.4403, 0.2846, 0.6075], ["O", 0.5991, 0.7948, 0.7972], ["Zr", 0.5314, 0.4134, 0.7268], ["O", 0.5566, 0.59, 0.7305], ["Zr", 0.0881, 0.7268, 0.5672], ["O", 0.7631, 0.9362, 0.9525], ["Zr", 0.6737, 0.4545, 0.8399], ["Zr", 0.3553, 0.9137, 0.5606], ["Zr", 0.1883, 0.663, 0.9023], ["O", 0.7774, 0.0896, 0.7365], ["O", 0.7079, 0.7547, 0.8824], ["O", 0.3739, 0.8117, 0.6887], ["O", 0.2311, 0.0232, 0.5339], ["O", 0.2784, 0.2644, 0.5226], ["O", 0.1236, 0.0479, 0.6267], ["Zr", 0.8745, 0.5462, 0.5808], ["Zr", 0.8957, 0.239, 0.8795], ["O", 0.4949, 0.9851, 0.5257], ["O", 0.0869, 0.133, 0.4851], ["O", 0.0097, 0.9864, 0.712], ["O", 0.7141, 0.9621, 0.8359], ["O", 0.6014, 0.7974, 0.6947], ["O", 0.8394, 0.2308, 0.8125], ["Zr", 0.6053, 0.2248, 0.9094], ["O", 0.5433, 0.7113, 0.9584], ["O", 0.492, 0.2996, 0.9541], ["O", 0.8826, 0.1841, 0.6587], ["O", 0.0176, 0.5915, 0.893], ["O", 0.7623, 0.5661, 0.9476], ["O", 0.5483, 0.1417, 0.7981], ["O", 0.2723, 0.1828, 0.8854], ["O", 0.4817, 0.5248, 0.5957], ["O", 0.5447, 0.3261, 0.8582], ["Zr", 0.3926, 0.2319, 0.8323], ["O", 0.1922, 0.6055, 0.8394], ["O", 0.2136, 0.0479, 0.9568], ["O", 0.7925, 0.2153, 0.528], ["O", 0.6078, 0.6074, 0.5131], ["O", 0.6817, 0.2101, 0.6134], ["O", 0.0305, 0.2236, 0.5753], ["O", 0.767, 0.6643, 0.6138], ["Y", 0.0181, 0.5206, 0.8238], ["O", 0.6315, 0.2544, 0.711], ["Zr", 0.9489, 0.8139, 0.724], ["Zr", 0.8282, 0.8399, 0.6063], ["Y", 0.9537, 0.0884, 0.7817], ["O", 0.4651, 0.8679, 0.8751], ["O", 0.0243, 0.2478, 0.9383], ["Zr", 0.0406, 0.0515, 0.5672], ["O", 0.3682, 0.9916, 0.6204], ["O", 0.1309, 0.6509, 0.5006], ["O", 0.3619, 0.646, 0.7754], ["O", 0.7565, 0.4142, 0.5787], ["O", 0.2481, 0.0535, 0.7039], ["O", 0.5051, 0.1016, 0.8848], ["O", 0.5456, 0.5737, 0.8493], ["O", 0.2864, 0.2077, 0.7778], ["Y", 0.2026, 0.8884, 0.6613], ["Zr", 0.8597, 0.668, 0.907], ["O", 0.1443, 0.651, 0.9778], ["Zr", 0.4787, 0.7555, 0.744], ["O", 0.296, 0.3857, 0.8563], ["O", 0.9428, 0.411, 0.6229], ["O", 0.0394, 0.3436, 0.859]]}, "definitions": "The barrier for holes is the channel's valence edge less the insulator's, and that for electrons is the insulator's conduction edge less the channel's. By our own rule, the glass's valence edge passes over one filled level for every 20 anions, which in oxides usually puts it 0.2 to 0.7 eV under the highest, and with nitrogen can put it further. Its conduction edge passes over up to as many empty levels that are spread over fewer than ten atoms.", "run_times": ["r²SCAN and HSE06 on the channel's crystal in our DFT code (8 atoms): 44 s on 16 vCPUs (Intel Xeon).", "melt, quench and vibrations of the glass with PET-MAD, 6 runs (87 atoms): 726 to 2,023 s each on 4 vCPUs (AMD EPYC, Intel Xeon).", "r²SCAN relaxation of the glass in our DFT code, 6 runs (87 atoms): 100 to 357 s each on 16 vCPUs (AMD EPYC, Intel Xeon).", "levels of the glass in our DFT code, once with HSE06 and twice with dielectric-dependent PBE0, 6 runs (87 atoms): 132 to 382 s each on 16 vCPUs (AMD EPYC).", "melt and quench of the insulator on the channel with PET-MAD, 10 runs (220 atoms): 505 to 1,311 s each on 16 vCPUs (AMD EPYC, Intel Xeon).", "r²SCAN relaxation of the stack in our DFT code, 10 runs (220 atoms): 168 to 825 s each on 16 vCPUs (AMD EPYC, Intel Xeon)."]}